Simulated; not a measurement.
{"formula": "MgVZn6", "space_group": "P4/mmm", "property": "plasma frequency and Fermi velocity", "method": {"name": "r²SCAN", "program": "The DFT code and BoltzTraP2 26.3.1", "known_error": "In our tests on 28 metals, its plasma frequencies missed the measured ones by 13% in the median and were mostly too high, most of all in the magnets Fe and FeSn, at 1.7 and 2.6 times the measured."}, "notes": ["BoltzTraP2 interpolated the bands from 2610 irreducible k-points. The sums over the Fermi surface are at 300 K, without spin–orbit coupling, averaged over magnetic domains. The plasma frequency is Drude's, unscreened. All electrons are taken to have one mean free path λ, which isn't calculated. Correlations that make electrons heavier are left out.", "These are the figures of the magnetic order that is given, and can change much with that order.", "The remaining notes are on the crystal's structure and ground state.", "r²SCAN can give a metal moments that are too large, or that the real one lacks, and can choose the wrong order."], "caution": "The crystal's structure or ground state is in some doubt; see the notes after the results.", "values": {"plasma_frequency_eV": 4.2, "rms_fermi_velocity_1e5_m_per_s": 5.97, "resistivity_times_mean_free_path_1e-16_ohm_m2": 18.0, "lowest_plasma_frequency_eV": 3.02, "highest_plasma_frequency_eV": 4.68, "resistivity_times_mean_free_path_along_best_axis_1e-16_ohm_m2": 15.0, "resistivity_times_mean_free_path_along_worst_axis_1e-16_ohm_m2": 30.2}, "structure": {"cell": {"a": 3.835, "c": 8.071}, "sites": [["Mg", "1a", 0, 0, 0], ["V", "1b", 0, 0, 0.5], ["Zn", "1c", 0.5, 0.5, 0], ["Zn", "1d", 0.5, 0.5, 0.5], ["Zn", "4i", 0, 0.5, 0.2574]], "relaxed_in": "r²SCAN", "starting_structure": "a calculated one from the Alexandria database"}, "ground_state": {"method": "r²SCAN", "program": "dft", "energy_above_hull_meV_per_atom": 68, "magnetic_order": "antiferromagnetic"}, "notes_on_the_results": {"notes": ["The plasma frequency is 4.68 eV in the ab plane and 3.02 along c, with a root mean square of 4.20. On their own k-mesh, these sums have 0.28 states per eV and atom at the Fermi level.", "The resistivity times λ is 15.0 × 10⁻¹⁶ Ω m² in the ab plane and 30.2 along c, with a harmonic mean of 18.0.", "The remaining notes are on the crystal's structure and ground state.", "In its magnetic order, a distortion strains the crystal by up to 2.6% and shifts atoms by up to 0.01 Å, which is averaged out in the structure that is given."]}, "run_times": {"this_property": ["r²SCAN single point with band energies, 12 runs (16 atoms, 400 k-points, spin-polarised): from 27 s (bands at 65 k-points) to 71 s (bands at 870 k-points) on 16 vCPUs (AMD EPYC), summing to 9.5 min.", "BoltzTraP2, band interpolation and Boltzmann transport, 5 runs (16 atoms, 16 bands): from 6 s (65 irreducible k-points) to 69 s (2,610 irreducible k-points) on 4 vCPUs (AMD EPYC), summing to 1.9 min.", "Together these used 2.7 vCPU-hours."]}}